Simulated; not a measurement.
{"formula": "LaMg2GaN", "space_group": "Cmcm", "property": "plasma frequency and Fermi velocity", "method": {"name": "r²SCAN", "program": "The DFT code and BoltzTraP2 26.3.1", "known_error": "In our tests on 28 metals, its plasma frequencies missed the measured ones by 13% in the median and were mostly too high, most of all in the magnets Fe and FeSn, at 1.7 and 2.6 times the measured."}, "notes": ["BoltzTraP2 interpolated the bands from 490 irreducible k-points. The sums over the Fermi surface are at 300 K, without spin–orbit coupling. The plasma frequency is Drude's, unscreened. All electrons are taken to have one mean free path λ, which isn't calculated. Correlations that make electrons heavier are left out."], "values": {"plasma_frequency_eV": 3.89, "rms_fermi_velocity_1e5_m_per_s": 7.37, "resistivity_times_mean_free_path_1e-16_ohm_m2": 26.7, "lowest_plasma_frequency_eV": 0.94, "highest_plasma_frequency_eV": 5.28, "resistivity_times_mean_free_path_along_best_axis_1e-16_ohm_m2": 15.7, "resistivity_times_mean_free_path_along_worst_axis_1e-16_ohm_m2": 354}, "structure": {"cell": {"a": 3.694, "b": 13.14, "c": 7.853}, "sites": [["La", "4c", 0, 0.4682, 0.25], ["Mg", "8f", 0, 0.1543, 0.0477], ["Ga", "4c", 0, 0.7443, 0.25], ["N", "4a", 0, 0, 0]], "relaxed_in": "r²SCAN", "starting_structure": "a calculated one from the Alexandria database"}, "ground_state": {"method": "r²SCAN", "program": "dft", "energy_above_hull_meV_per_atom": 84, "magnetic_order": "none"}, "notes_on_the_results": {"notes": ["The plasma frequency is 5.28 eV along a, 4.07 along c and 0.94 along b, with a root mean square of 3.89. On their own k-mesh, these sums have 0.20 states per eV and atom at the Fermi level.", "The resistivity times λ is 15.7 × 10⁻¹⁶ Ω m² along a, 21.8 along c and 354 along b, with a harmonic mean of 26.7."]}, "run_times": {"this_property": ["r²SCAN single point with band energies, 5 runs (10 atoms, 270 k-points): from 9 s (bands at 81 k-points) to 18 s (bands at 490 k-points) on 16 vCPUs (AMD EPYC), summing to 65 s.", "BoltzTraP2, band interpolation and Boltzmann transport, 3 runs (10 atoms, 3 bands): from 3 s (81 irreducible k-points) to 5 s (490 irreducible k-points) on 4 vCPUs (Intel Xeon), summing to 12 s.", "Together these used 18 vCPU-minutes."]}}